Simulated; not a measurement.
{"formula": "Ca5P3F", "space_group": "P6_3/mcm", "property": "Seebeck coefficient against doping and temperature", "of": {"carriers": "electrons"}, "method": {"name": "Boltzmann equation at a constant relaxation time, on HSE06's bands with spin–orbit coupling", "program": "The DFT code and BoltzTraP2 26.3.1", "known_error": "In our only tests with gaps over 1 eV in r²SCAN, on three oxides and TiCoSb, whose gaps reach 2.2 eV, it fell short of all 14 measured coefficients, typically by a third. Our tests had bands that were fitted to HSE06's levels at fewer k-points."}, "notes": ["Each mass is that of one parabolic band with as many electrons and the same conductivity or Seebeck coefficient.", "The values without an axis are for grains of all orientations side by side.", "While one sign of carrier conducts, the coefficient depends on how the relaxation time changes with energy, and not on its length. The second set of values has scattering in proportion to the density of states, which in doped crystals missed measurements by more, nearly always falling short, and sometimes had the wrong sign.", "Doping only moves the Fermi level in the static crystal's bands, which is crude at 10²¹ per cm³. Phonon drag and polarons are left out, and whether the crystal can be so doped or so heated isn't calculated."], "caution": "Some of these results are doubtful; see the notes after them.", "structure": {"cell": {"a": 8.237, "c": 6.509}, "sites": [["Ca", "4d", "1/3", "2/3", 0], ["Ca", "6g", 0.2468, 0, 0.25], ["P", "6g", 0.6086, 0, 0.25], ["F", "2b", 0, 0, 0]], "relaxed_in": "r²SCAN", "starting_structure": "a calculated one from the Open Quantum Materials Database"}, "values": {"net_doping_per_cm3": [1e+18, 1e+19, 1e+20, 1e+21], "seebeck_coefficient_microvolt_per_K": {"300 K": [-584, -389, -212, -68], "600 K": [-691, -493, -299, -124], "900 K": [-740, -545, -348, -162]}, "seebeck_coefficient_with_scattering_by_density_of_states_microvolt_per_K": {"300 K": [-418, -225, -71, -61], "600 K": [-578, -382, -199, -94], "900 K": [-596, -463, -273, -118]}, "seebeck_coefficient_by_axis_microvolt_per_K": {"a": {"300 K": [-561, -367, -187, -59], "600 K": [-678, -480, -287, -135], "900 K": [-745, -550, -355, -181]}, "c": {"300 K": [-609, -414, -237, -72], "600 K": [-702, -504, -307, -116], "900 K": [-736, -541, -343, -148]}}, "conductivity_over_relaxation_time_1e18_per_ohm_m_s": {"300 K": [0.03, 0.3, 2.6, 17], "600 K": [0.021, 0.21, 2.0, 17], "900 K": [0.018, 0.18, 1.7, 16]}, "conductivity_over_relaxation_time_by_axis_1e18_per_ohm_m_s": {"a": {"300 K": [0.024, 0.23, 2.0, 9.2], "600 K": [0.014, 0.14, 1.3, 10], "900 K": [0.012, 0.12, 1.1, 10]}, "c": {"300 K": [0.043, 0.42, 3.9, 33], "600 K": [0.034, 0.34, 3.4, 30], "900 K": [0.03, 0.3, 3.0, 27]}}, "undoped_seebeck_coefficient_microvolt_per_K": {"900 K": 538}, "undoped_seebeck_coefficient_with_scattering_by_density_of_states_microvolt_per_K": {"900 K": 736}, "undoped_seebeck_coefficient_by_axis_microvolt_per_K": {"a": {"900 K": 530}, "c": {"900 K": 543}}, "undoped_conductivity_over_relaxation_time_1e18_per_ohm_m_s": {"900 K": 0.0021}, "undoped_conductivity_over_relaxation_time_by_axis_1e18_per_ohm_m_s": {"a": {"900 K": 0.0013}, "c": {"900 K": 0.0036}}, "undoped_carriers_of_each_sign_per_cm3": {"900 K": 1.7e+16}, "fermi_level_above_the_conduction_band_bottom_eV": {"300 K": [-0.09, -0.03, 0.03, 0.14], "600 K": [-0.27, -0.16, -0.03, 0.13], "900 K": [-0.47, -0.3, -0.11, 0.1]}, "conductivity_mass_in_electron_masses": {"300 K": [0.93, 0.95, 1.1, 1.6], "600 K": [1.4, 1.4, 1.4, 1.7], "900 K": [1.6, 1.6, 1.6, 1.8]}, "seebeck_mass_in_electron_masses": {"300 K": [2.0, 2.1, 2.3, 2.3], "600 K": [2.3, 2.3, 2.3, 2.3], "900 K": [2.3, 2.3, 2.3, 2.3]}, "highest_power_factor_over_relaxation_time_1e10_W_per_m_K2_s": {"300 K": 13, "600 K": 27, "900 K": 41}, "doping_at_that_power_factor_per_cm3": {"300 K": 2e+20, "600 K": 6e+20, "900 K": 1e+21}, "seebeck_coefficient_at_that_power_factor_microvolt_per_K": {"300 K": -159, "600 K": -163, "900 K": -162}, "gap_of_these_bands_eV": 1.33}, "ground_state": {"method": "r²SCAN", "program": "dft", "energy_above_hull_meV_per_atom": 0, "magnetic_order": "none"}, "notes_on_the_results": {"notes": ["HSE06's levels were calculated at every k-point. A rough fit to them, from r²SCAN's bands, served only to choose the first of those k-points.", "The bands have a gap of 1.33 eV, against a gap of 1.02 eV in r²SCAN with spin–orbit coupling.", "Within 0.3 eV of their bottom, the conduction bands have minima at Γ (one valley), at a point near k = (0.25, 0.23, 0) (6 valleys, 0.04 eV higher), at Γ (one valley, 0.12 eV higher) and at K (2 valleys, 0.18 eV higher). Here k is in the reciprocal axes of the conventional cell. Valleys with a barrier of under 15 meV between them count as one. Where two bands cross, the interpolation can make the crossing look like a valley.", "The sums count the calculated bands' states within 1.2 eV of the band edges, with BoltzTraP2's limit on the Fermi function's argument (fd._FD_XMAX) set to 60. For the second set, our script finds the mean squared velocity at each energy in bins of 0.005 meV, on up to eight randomly shifted k-meshes.", "BoltzTraP2 interpolated the bands from 67 k-points that symmetry leaves distinct, and misses further points near the edges by about 3 meV. As a check, the sums were repeated with those further points in the interpolation, with other random shifts. That changes the given tables of Seebeck coefficients and conductivities by 2% or less, with a coefficient's size taken as at least 86 μV/K and at most 500.", "At 900 K and light doping, the undoped crystal's own electrons and holes shrink the second set's values. Those values then hang on the gap.", "The undoped values hang on the gap, and the coefficient above all on the assumption that electrons and holes have the same relaxation time. At 900 K they hold only for a perfect crystal, since a real one's defects can outnumber so few carriers. At 300 and 600 K so few carriers cross the gap that they aren't given.", "The highest power factor is sought among the dopings of 10¹⁷ to 10²¹ per cm³ that give the coefficient the carriers' own sign, and leave the Fermi level within 0.5 eV of the gap. At 900 K it is still rising at one of those limits.", "The remaining notes are on the crystal's structure and ground state.", "At its size, the gap in r²SCAN is typically 20 to 40% too narrow, by our tests, and can be under half the real one."]}, "run_times": {"this_property": ["r²SCAN+SOC single point with band energies, 5 runs (18 atoms, 36 k-points): from 14 s (bands at 4 k-points) to 44 s (bands at 54 k-points) on 16 vCPUs (AMD EPYC), summing to 1.9 min.", "Gaussian-process model of a hybrid's correction to the bands, 5 runs: 1 to 2 s each on 4 vCPUs (AMD EPYC), summing to 8 s.", "HSE06+SOC single point with band energies, 4 runs (18 atoms, 12 k-points, light settings): from 1.9 min (bands at 12 k-points) to 2.7 min (bands at 18 k-points) on 32 vCPUs (AMD EPYC), summing to 8.8 min.", "HSE06+SOC single point with band energies, 4 runs (18 atoms, 12 k-points, light settings): from 67 s (bands at 3 k-points) to 9.5 min (bands at 48 k-points) on 32 vCPUs (Intel Xeon), summing to 18 min.", "BoltzTraP2, band interpolation and Boltzmann transport, 2 runs (18 atoms, 9 bands): 20 s (95 irreducible k-points) and 26 s (67 irreducible k-points) on 4 vCPUs (AMD EPYC).", "BoltzTraP2, band interpolation and search for valleys (18 atoms, 9 bands, 67 irreducible k-points): 6 s on 4 vCPUs (AMD EPYC).", "Together these used 15 vCPU-hours."]}}